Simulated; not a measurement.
{"formula": "Zr5Ni2Pt", "space_group": "I4/mcm", "property": "electric field gradients and quadrupole couplings", "method": {"name": "r²SCAN", "program": "our DFT code", "known_error": "These runs use's own PAW data, which differ from the ground state's."}, "notes": ["The gradients are for atoms at rest. Vzz is the tensor's principal value of largest size. A coupling is the size of eQVzz/h, for the isotope's tabulated quadrupole moment Q (Stone, IAEA, INDC(NDS)-0833, 2021). A site's number counts its element's sites in the structure's order.", "Spin–orbit coupling is left out, which can move the gradients at and beside Pt. In our tests it moved some heavy elements' by next to nothing, and Bi's in Bi₂Se₃ by over half.", "We haven't compared a gradient at Pt with measurement, so the known error doesn't cover it."], "caution": "Some of these results are doubtful; see the notes after them.", "structure": {"cell": {"a": 6.637, "c": 13.616}, "sites": [["Zr", "4c", 0, 0, 0], ["Zr", "16l", 0.1652, 0.6652, 0.1484], ["Ni", "8h", 0.3706, 0.8706, 0], ["Pt", "4a", 0, 0, 0.25]], "relaxed_in": "r²SCAN", "starting_structure": "a calculated one from the Alexandria database"}, "values": {"sites": {"Zr1": {"Vzz_1e21_V_per_m2": 4.17, "asymmetry": 0.0, "isotope": "91Zr", "quadrupole_coupling_size_MHz": 17.8, "highest_NQR_line_MHz": 5.33}, "Zr2": {"Vzz_1e21_V_per_m2": 4.26, "asymmetry": 0.17, "isotope": "91Zr", "quadrupole_coupling_size_MHz": 18.1, "highest_NQR_line_MHz": 5.41}, "Ni": {"Vzz_1e21_V_per_m2": 5.36, "asymmetry": 0.39, "isotope": "61Ni", "quadrupole_coupling_size_MHz": 21.0, "highest_NQR_line_MHz": 10.8}, "Pt": {"Vzz_1e21_V_per_m2": -5.49, "asymmetry": 0.0, "Vzz_axis": "along c"}}}, "ground_state": {"method": "r²SCAN", "program": "our DFT code", "energy_above_hull_meV_per_atom": 44, "magnetic_order": "none"}, "notes_on_the_results": {"notes": ["By Löwdin's projections in our DFT code, Pt's d orbitals hold 8.81 electrons, and dxy + dx²−y² − (dxz + dyz)/2 − dz² is −0.02, with z along the axis of Vzz. These counts move charge from anions to cations, so they compare only between sites with like neighbours, and to about 0.03 electron. A positive imbalance makes Vzz more positive, but uneven p orbitals, which aren't counted, often outweigh it.", "The gradient at Pt is what is left of large parts that cancel.", "The gradient at Ni is less sure than the known error says. In our repeats of gradients over 0.3 × 10²¹ V/m² that passed our other checks, our DFT code's and VASP's sizes differed by over a quarter at 17 of 48 sites of Ni, against 4% of the sites of most other elements.", "At Zr1, Zr2 and Ni, a coarser mesh of k-points may change the gradient by up to a quarter, or by 0.04 × 10²¹ V/m² where it is small."]}, "run_times": {"this_property": ["Our DFT code, r²SCAN single point with electric field gradients (16 atoms, 600 k-points): 90 s on 4 vCPUs (Intel Xeon).", "Our DFT code, r²SCAN single point with electric field gradients on a coarser k-mesh as a check (16 atoms, 288 k-points): 55 s on 4 vCPUs (Intel Xeon).", "Our DFT code, r²SCAN single point (16 atoms, 288 k-points): 61 s on 4 vCPUs (Intel Xeon).", "Together these used 14 vCPU-minutes."]}}